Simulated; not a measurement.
{"formula": "TaVGaC", "space_group": "P-3m1", "property": "plasma frequency and Fermi velocity", "method": {"name": "r²SCAN", "program": "The DFT code and BoltzTraP2 26.3.1", "known_error": "In our tests on 28 metals, its plasma frequencies missed the measured ones by 13% in the median and were mostly too high, most of all in the magnets Fe and FeSn, at 1.7 and 2.6 times the measured."}, "notes": ["BoltzTraP2 interpolated the bands from 236 irreducible k-points. The sums over the Fermi surface are at 300 K, without spin–orbit coupling. The plasma frequency is Drude's, unscreened. All electrons are taken to have one mean free path λ, which isn't calculated. Correlations that make electrons heavier are left out."], "structure": {"cell": {"a": 3.032, "c": 13.127}, "sites": [["Ta", "2d", "1/3", "2/3", 0.0962], ["V", "2d", "1/3", "2/3", 0.4201], ["Ga", "2d", "1/3", "2/3", 0.7355], ["C", "1a", 0, 0, 0], ["C", "1b", 0, 0, 0.5]], "relaxed_in": "r²SCAN", "starting_structure": "a calculated one from the Open Quantum Materials Database"}, "values": {"plasma_frequency_eV": 3.95, "rms_fermi_velocity_1e5_m_per_s": 4.08, "resistivity_times_mean_free_path_1e-16_ohm_m2": 14.2, "lowest_plasma_frequency_eV": 2.3, "highest_plasma_frequency_eV": 4.56, "resistivity_times_mean_free_path_along_best_axis_1e-16_ohm_m2": 11.1, "resistivity_times_mean_free_path_along_worst_axis_1e-16_ohm_m2": 32.3}, "ground_state": {"method": "r²SCAN", "program": "dft", "energy_above_hull_meV_per_atom": 27, "magnetic_order": "none"}, "notes_on_the_results": {"notes": ["The plasma frequency is 4.56 eV in the ab plane and 2.30 along c, with a root mean square of 3.95. On their own k-mesh, these sums have 0.47 states per eV and atom at the Fermi level.", "The resistivity times λ is 11.1 × 10⁻¹⁶ Ω m² in the ab plane and 32.3 along c, with a harmonic mean of 14.2."]}, "run_times": {"this_property": ["r²SCAN single point with band energies (8 atoms, 441 k-points, bands at 100 k-points): 19 s on 4 vCPUs (Intel Xeon).", "r²SCAN single point with band energies, 2 runs (8 atoms, 441 k-points): 8 s (bands at 236 k-points) and 9 s (bands at 320 k-points) on 16 vCPUs (AMD EPYC).", "BoltzTraP2, band interpolation and Boltzmann transport, 2 runs (8 atoms, 5 bands): 11 s (236 irreducible k-points) and 13 s (100 irreducible k-points) on 4 vCPUs (AMD EPYC).", "Together these used 7.4 vCPU-minutes."]}}